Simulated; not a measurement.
{"film": "amorphous HfAl₂O₅", "gas": "He", "method": "Plane-wave PAW DFT in VASP 6.6.1, at Γ, in fixed periodic cells with one neutral molecule or atom of the gas. The learned potential PET-MAD-S 1.6, with D3, proposed the sites and paths, and chose the optimiser's steps. Any structure here was then relaxed on r²SCAN+rVV10's own forces, with a cutoff of 400 eV and VASP's standard PAW datasets for most non-metals. Those settings also gave the vibrations, and leave multiple bonds such as N₂'s about 1% too long. Energies are single points at those structures, with more accurate datasets and a cutoff of 600 eV, in r²SCAN+rVV10, rev-vdW-DF2, PBE0-D3(BJ) and r²SCAN. The last lacks long-range dispersion, and any of them may prefer another site or path than the first's. Spin is assumed to be absent. Energies have no zero-point or thermal term, unless they say so.", "cells": "The film is modelled by 6 periodic cells, with no surface, which were chosen from 8 for a low energy and a wide gap. First the learned potential PET-MAD-S 1.6 quenched them from the melt at a median of about 70 K/ps, with springs to keep hot anions from pairing. r²SCAN, in an earlier build of our DFT code, then aged each by keeping whichever of over 100 local disturbances lowered it, and r²SCAN+rVV10 relaxed it to zero stress. This case tried 5 of them, with their atoms relaxed again in VASP.", "check_against_measurements": "This case has no verdict of its own. r²SCAN+rVV10's medians, with zero-point energy, were compared with measurements by marks that were set beforehand. Plain, melt-quenched amorphous SiO₂ passes, against silica glass. For He, Ne, H₂, O₂, Ar and N₂ the barriers to diffusion are off by 0.11 eV (14%) on average, and the permeabilities, at 200 to 1,000 °C, by a factor of 5. With Kr too, the permeabilities' activation energies are off by 0.16 eV (19%). Ar's barriers are too high, and O₂'s and N₂'s too low. SiO₂ of ordinary density that was built by bond switching is too open: its permeabilities are about 30 times too high, and their activation energies just miss their mark of 25%. A looser set of four barriers to diffusion, whose real films may differ from these cells, is off by 44%, and misses its mark of 35%. He's in amorphous ZrSiO₄ is within 1%, and water's is too low by under 10% in SiO₂ and by about a quarter in porous SiCOH, but H₂'s in hydrogenated carbon is six times too high. Against membranes that probably have pores or defects, with no mark, the activation energies of He and H₂ in SiC:H are six to eight times too high, and in the most methylated SiCOH, He's is about 20% too high and CO₂'s a third of the measured one. So a deposited film may pass a gas far more easily than these cells do.", "known_errors": "These are of the barrier to permeation in r²SCAN+rVV10, with percentages of the values' mean size. A case's cells scatter by 0.42 eV (37%) on average, as a standard deviation, so a median of five is itself rough. In cells of 22 films, nearly all of light elements, eight k-points or single points in a second code (our DFT code) each moved it by under 0.01 eV (under 1%) on average. Relaxing at the final settings moved it by 0.02 eV (1%), mostly through one cell that fell by a fifth. In the learned potential, eight copies of the cell with one molecule lowered it by 0.04 eV (3%) on average, and by up to 0.12 eV, in the 20 that converged. A harder search from another seed gave the same value, to 0.03 eV, in 24 of 28 cells, a lower one in two, a higher one in one, and no path in one. ", "film_alone": {"atoms_in_a_cell": {"Al": 28, "Hf": 14, "O": 70}, "density_g_per_cm3": 5.81, "median_gap_at_Γ_eV": {"r²SCAN+rVV10": 4.54, "rev-vdW-DF2": 3.98, "PBE0-D3(BJ)": 6.43, "r²SCAN": 4.63}}, "definitions": "A cell's path is the lowest that was found on which the gas can go on without end, in any one direction, through the periodic film. A window is a narrow place between two voids, and a top is a maximum of the energy along a path. The barrier to permeation is the highest top's energy minus the free gas's, and is negative where the whole path lies below that. The barrier to diffusion is that top's energy minus the cell's lowest site's, for a gas that has come to equilibrium among the sites. The gas has to stay whole, with no new covalent bond, though it may bind to a metal's ion, and H₂O, NH₃, HF and H₂ to any cation. Nothing here includes pinholes, cracks, grain boundaries, pores wider than a cell or transport after a reaction, any of which can carry far more in a real film. The potential searched the windows, dropping any hop in which the gas reacts, and it alone shows that a path joins up. DFT converged those of its tops that could be the highest, and their rivals, and then relaxed to both sides of the highest. A ring is a loop of the film's bonds at that top. The gas is followed in straight lines from the top to the minima on both sides, and may cross the smallest ring well before or after the top, which counts only if that ring is still whole. A larger ring is also named if one was found around the gas at the top. A top's lowest vibration is taken for the one along the path, and is left out. The gas's vibrations are harmonic, with the film held. One whose force constant is negative or under 0.05 eV/Å² is listed as soft, and is raised to that wherever it's used. The film's strain energy is that of its atoms as they stand, with the gas taken away, minus the relaxed film's. Two of the film's atoms count as bonded up to 0.33 Å beyond their covalent radii's sum, but not a metal to a metal, Si or Ge, nor two cations that only share an edge. A bond is listed as broken or made only if their distance also changes by more than 0.5 Å.", "cells_with_a_value": 5, "median_barrier_to_permeation_eV": {"r²SCAN+rVV10": 1.61, "rev-vdW-DF2": 1.69, "PBE0-D3(BJ)": 1.57, "r²SCAN": 1.67}, "methods_with_dispersion_agree_on_that": {"on_the_sign": true, "spread_eV": 0.12, "as_a_percent_of_r²SCAN+rVV10's": 7}, "median_barrier_to_diffusion_eV": {"r²SCAN+rVV10": 1.32, "rev-vdW-DF2": 1.35, "PBE0-D3(BJ)": 1.29, "r²SCAN": 1.32}, "r²SCAN+rVV10's_medians_with_the_gas's_zero-point_energy_eV": {"permeation": 1.7, "diffusion": 1.35}, "rough_permeability": {"about": "By transition-state theory at each cell's highest top alone: (kT/h) × (q_top/q_gas) × exp(−E/kT) × L²/(3V) ÷ RT. E is the barrier to permeation with no zero-point energy, L the path's repeat and V the cell's volume. q_top is the partition function of the gas's vibrations there, less the lowest, and q_gas the free ideal gas's in a unit volume, both from the bottoms of their wells. Every method takes r²SCAN+rVV10's vibrations. For a dilute gas, the flux through a film is this times the difference in pressure, divided by the thickness. It leaves out other paths and tops, tunnelling, the film's own motion and any change in the film on heating. It's therefore uncertain by a power of ten at best, and by many where the barrier is high, the film is cold or the cells differ.", "median_log10_of_mol_per_m_s_Pa": {"25 °C": {"r²SCAN+rVV10": -41.6, "rev-vdW-DF2": -42.7, "PBE0-D3(BJ)": -41.0, "r²SCAN": -42.6}, "200 °C": {"r²SCAN+rVV10": -31.2, "rev-vdW-DF2": -31.8, "PBE0-D3(BJ)": -30.8, "r²SCAN": -31.8}, "400 °C": {"r²SCAN+rVV10": -26.0, "rev-vdW-DF2": -26.4, "PBE0-D3(BJ)": -25.7, "r²SCAN": -26.4}}, "r²SCAN+rVV10's_in_each_cell": {"25 °C": [-33.4, -42.4, -50.1, -41.6, -34.9], "200 °C": [-26.0, -31.6, -36.6, -31.2, -27.0], "400 °C": [-22.2, -26.2, -29.7, -26.0, -23.0]}}, "by_cell": {"cell 1": {"search": "The potential tried 71 windows and relaxed 14 hops among 25 sites, in 7,640 force calls. The path repeats after 11.0 Å. DFT was run at 2 of its 5 tops, and at 0 of rival paths.", "highest_top": {"energy_above_the_free_gas_eV": {"r²SCAN+rVV10": 1.15, "rev-vdW-DF2": 1.29, "PBE0-D3(BJ)": 1.08, "r²SCAN": 1.21}, "r²SCAN+rVV10": {"it_is": "a converged saddle", "zero-point_energy_above_the_free_gas's_eV": 0.06, "gas's_wavenumbers_per_cm": [290, 740], "nearest_contacts_Å": "He···O 2.06, He···O 2.15, He···Al 2.17, He···O 2.31, He···O 2.46, He···Hf 2.74", "gas's_Bader_charge": -0.04, "from_its_centre_to_the_untouched_film's_nearest_atom_Å": 1.55, "film's_largest_move_Å": "O 0.51", "film's_strain_energy_eV": 0.42, "film's_bonds_changed": "none", "film's_atoms_within_4_Å_of_that_centre": "O 0.23 -1.59 -1.28; O -0.16 2.11 0.39; Al -0.55 1.07 1.81; O 0.97 0.13 2.09; O -2.45 -0.16 0.11; Hf -1.62 -2.01 -0.93; Al 1.47 2.51 -0.19; O -1.33 1.49 -2.13; O 2.97 -0.64 -0.10; O 2.22 1.55 -1.43; O -1.33 -0.23 2.79; Al 2.67 0.05 1.64; Hf 2.09 -2.00 -1.29; Al -1.11 2.88 -1.01; Al -2.86 0.83 -1.39; O 1.44 -3.08 0.64; O 2.85 1.78 0.96; O -2.53 -0.87 -2.39; Al 0.24 -0.79 3.52; O -1.56 -3.37 0.71; Al 0.00 -3.47 1.59; O -1.29 2.45 2.66; O 0.61 3.40 -1.80"}}, "barrier_to_diffusion_eV": {"r²SCAN+rVV10": 0.77, "rev-vdW-DF2": 0.8, "PBE0-D3(BJ)": 0.74, "r²SCAN": 0.77}, "the_step_across_that_top_in_r²SCAN+rVV10": {"gas's_move_Å": 3.7, "film's_largest_move_Å": 0.5, "smallest_ring_found_that_the_gas_passes_through": "Al₄Hf₂O₆", "top_above_the_minima_on_its_two_sides,_at_the_relaxations'_settings_eV": [0.41, 0.58]}}, "cell 2": {"search": "The potential tried 72 windows and relaxed 25 hops among 26 sites, in 12,105 force calls. The path repeats after 10.7 Å. DFT was run at 1 of its 5 tops, and at 4 of rival paths.", "highest_top": {"energy_above_the_free_gas_eV": {"r²SCAN+rVV10": 1.67, "rev-vdW-DF2": 1.69, "PBE0-D3(BJ)": 1.69, "r²SCAN": 1.74}, "r²SCAN+rVV10": {"it_is": "a converged saddle", "zero-point_energy_above_the_free_gas's_eV": 0.08, "gas's_wavenumbers_per_cm": [320, 900], "nearest_contacts_Å": "He···O 1.99, He···O 1.99, He···Al 2.20, He···Hf 2.21, He···O 2.26, He···O 2.49", "gas's_Bader_charge": -0.04, "from_its_centre_to_the_untouched_film's_nearest_atom_Å": 1.59, "film's_largest_move_Å": "O 0.41", "film's_strain_energy_eV": 0.53, "film's_bonds_changed": "none", "film's_atoms_within_4_Å_of_that_centre": "O 0.72 0.02 1.85; O -1.08 0.15 -1.67; Al -0.20 -1.48 1.62; Hf 0.87 0.15 -2.03; O 2.04 0.86 -0.43; O -1.75 -1.67 0.58; O 1.50 -1.65 -1.62; Al 2.48 0.15 1.27; Hf -2.49 -1.11 -1.36; O -1.55 2.06 1.66; O 1.33 -2.43 1.40; Al -0.27 1.18 2.88; O -1.73 0.05 2.91; O 0.46 2.12 -2.83; O -0.09 3.60 -0.81; O 0.74 2.65 2.50; Hf -0.54 3.66 1.16; O -1.02 -2.38 2.92; Al 3.30 1.75 -1.28; O -1.50 -2.38 -2.80"}}, "barrier_to_diffusion_eV": {"r²SCAN+rVV10": 1.4, "rev-vdW-DF2": 1.35, "PBE0-D3(BJ)": 1.43, "r²SCAN": 1.41}, "the_step_across_that_top_in_r²SCAN+rVV10": {"gas's_move_Å": 4.9, "film's_largest_move_Å": 0.1, "smallest_ring_found_that_the_gas_passes_through": "Al₂Hf₂O₄", "top_above_the_minima_on_its_two_sides,_at_the_relaxations'_settings_eV": [1.4, 1.07]}}, "cell 3": {"search": "The potential tried 73 windows and relaxed 42 hops among 34 sites, in 17,875 force calls. The path repeats after 10.8 Å. DFT was run at 2 of its 7 tops, and at 6 of rival paths.", "highest_top": {"energy_above_the_free_gas_eV": {"r²SCAN+rVV10": 2.11, "rev-vdW-DF2": 2.25, "PBE0-D3(BJ)": 2.02, "r²SCAN": 2.16}, "r²SCAN+rVV10": {"it_is": "a converged saddle", "zero-point_energy_above_the_free_gas's_eV": 0.09, "gas's_wavenumbers_per_cm": [500, 950], "nearest_contacts_Å": "He···Al 1.84, He···O 1.94, He···O 1.99, He···O 2.16, He···O 2.25, He···Al 2.25", "gas's_Bader_charge": -0.07, "from_its_centre_to_the_untouched_film's_nearest_atom_Å": 1.26, "film's_largest_move_Å": "O 0.72", "film's_strain_energy_eV": 0.57, "film's_bonds_changed": {"broken": {"Al–O": 1}}, "film's_atoms_within_4_Å_of_that_centre": "Al 0.58 1.49 -0.92; O 1.17 -0.83 1.31; O -0.67 0.57 -1.79; O -1.75 -1.22 0.34; O 0.59 2.02 0.80; Al -2.15 0.30 -0.61; Al -0.63 -1.34 1.81; Al 1.96 -1.74 0.07; Al 1.22 0.83 2.26; O -0.57 0.27 2.67; O 2.13 -1.17 -1.62; O 2.31 1.40 -1.16; O -2.58 1.22 0.87; O 0.03 3.13 -1.35; O 1.31 -3.36 0.06; O -0.17 -3.02 2.16; Al -0.86 0.60 -3.57; O -3.28 -0.35 -1.81; O -2.86 2.11 -1.26; O 0.18 -2.49 -2.88; O 3.02 1.06 2.16; O -2.30 -1.51 2.72; Al 1.18 3.70 0.04; Al 3.39 0.16 -1.93; Hf -2.78 0.53 2.72"}}, "barrier_to_diffusion_eV": {"r²SCAN+rVV10": 1.85, "rev-vdW-DF2": 1.94, "PBE0-D3(BJ)": 1.74, "r²SCAN": 1.83}, "the_step_across_that_top_in_r²SCAN+rVV10": {"gas's_move_Å": 3.2, "film's_largest_move_Å": 0.3, "smallest_ring_found_that_the_gas_passes_through": "Al₄O₄", "top_above_the_minima_on_its_two_sides,_at_the_relaxations'_settings_eV": [0.55, 1.54]}}, "cell 4": {"search": "The potential tried 73 windows and relaxed 26 hops among 21 sites, in 11,442 force calls. The path repeats after 10.7 Å. DFT was run at 2 of its 4 tops, and at 4 of rival paths.", "highest_top": {"energy_above_the_free_gas_eV": {"r²SCAN+rVV10": 1.61, "rev-vdW-DF2": 1.7, "PBE0-D3(BJ)": 1.57, "r²SCAN": 1.67}, "r²SCAN+rVV10": {"it_is": "a converged saddle", "zero-point_energy_above_the_free_gas's_eV": 0.08, "gas's_wavenumbers_per_cm": [510, 850], "nearest_contacts_Å": "He···O 1.99, He···O 2.04, He···O 2.11, He···O 2.32, He···Hf 2.35, He···Hf 2.40", "gas's_Bader_charge": -0.04, "from_its_centre_to_the_untouched_film's_nearest_atom_Å": 1.63, "film's_largest_move_Å": "O 0.43", "film's_strain_energy_eV": 0.44, "film's_bonds_changed": "none", "film's_atoms_within_4_Å_of_that_centre": "O 1.02 0.07 -1.71; O -1.19 0.03 1.66; O 1.44 0.02 1.54; O -1.93 -0.53 -1.17; Hf -0.96 1.20 -1.78; Hf -1.63 -1.68 0.52; Al 0.23 0.88 2.50; O 0.20 -2.37 1.37; Al 1.96 -1.38 -1.57; Al -2.02 1.57 1.41; O 0.57 2.50 -1.42; O -2.20 2.09 -0.27; Al 2.17 1.42 -1.73; O -0.57 2.41 2.01; O 2.62 2.03 0.18; O 2.91 -1.60 -0.09; Hf 2.15 -1.89 1.85; O -1.15 -3.27 -0.75; O 1.03 -2.75 -2.11; O -3.42 -1.03 1.19; O -1.32 0.03 -3.60; Hf 3.13 1.14 1.92"}}, "barrier_to_diffusion_eV": {"r²SCAN+rVV10": 1.32, "rev-vdW-DF2": 1.37, "PBE0-D3(BJ)": 1.29, "r²SCAN": 1.32}, "the_step_across_that_top_in_r²SCAN+rVV10": {"gas's_move_Å": 3.0, "film's_largest_move_Å": 0.2, "smallest_ring_found_that_the_gas_passes_through": "AlHf₃O₄", "larger_ring_found_around_the_gas_at_the_top": "Al₂Hf₃O₅", "top_above_the_minima_on_its_two_sides,_at_the_relaxations'_settings_eV": [0.62, 0.69]}}, "cell 5": {"search": "The potential tried 72 windows and relaxed 24 hops among 27 sites, in 10,217 force calls. The path repeats after 10.9 Å. DFT was run at 1 of its 5 tops, and at 0 of rival paths.", "highest_top": {"energy_above_the_free_gas_eV": {"r²SCAN+rVV10": 1.22, "rev-vdW-DF2": 1.35, "PBE0-D3(BJ)": 1.19, "r²SCAN": 1.27}, "r²SCAN+rVV10": {"it_is": "a converged saddle", "zero-point_energy_above_the_free_gas's_eV": 0.08, "gas's_wavenumbers_per_cm": [510, 710], "nearest_contacts_Å": "He···O 2.07, He···Hf 2.14, He···O 2.17, He···O 2.25, He···O 2.29, He···O 2.31", "gas's_Bader_charge": -0.04, "from_its_centre_to_the_untouched_film's_nearest_atom_Å": 1.83, "film's_largest_move_Å": "O 0.45", "film's_strain_energy_eV": 0.31, "film's_bonds_changed": "none", "film's_atoms_within_4_Å_of_that_centre": "O -1.47 1.46 0.06; Hf 2.10 -0.38 0.08; O 1.19 -0.76 -1.65; O -1.89 -1.20 -0.20; O 0.83 -1.75 1.22; O 1.51 1.70 0.42; Al -0.90 -1.93 1.05; Al -0.09 2.36 0.76; Al -2.45 0.29 0.98; O -1.86 -0.92 2.23; Al 0.75 -0.89 -3.29; O -0.09 2.44 2.54; Al -2.45 -1.91 -1.69; O 3.05 -0.76 1.90; Al -2.22 2.82 -0.92; O -0.73 3.77 0.04; O 3.33 -1.88 -0.58; O 3.82 0.80 -0.07; O -2.73 1.58 2.32"}}, "barrier_to_diffusion_eV": {"r²SCAN+rVV10": 1.08, "rev-vdW-DF2": 1.16, "PBE0-D3(BJ)": 1.06, "r²SCAN": 1.07}, "the_step_across_that_top_in_r²SCAN+rVV10": {"gas's_move_Å": 4.7, "film's_largest_move_Å": 0.6, "smallest_ring_found_that_the_gas_passes_through": "Al₃HfO₄", "larger_ring_found_around_the_gas_at_the_top": "Al₄Hf₂O₆", "top_above_the_minima_on_its_two_sides,_at_the_relaxations'_settings_eV": [0.72, 0.9]}}}, "run_times": ["r²SCAN+rVV10 relaxation and vibrations of the free gas, in VASP (1 atoms): 45 s on 16 vCPUs (AMD EPYC).", "single points in r²SCAN+rVV10, then rev-vdW-DF2, then r²SCAN, then PBE0-D3(BJ), in VASP, 16 runs (1 to 113 atoms): 185 to 2,718 s each on 16 vCPUs (AMD EPYC, Intel Xeon).", "r²SCAN+rVV10 relaxation of the film alone, in VASP, 10 runs (112 atoms): 220 to 990 s each on 16 vCPUs (AMD EPYC, Intel Xeon).", "the search for sites and paths with the learned potential PET-MAD-S 1.6, 5 runs (113 atoms): 888 to 2,819 s each on 16 vCPUs (AMD EPYC, Intel Xeon).", "r²SCAN+rVV10 relaxation of the gas at a site, in VASP, 20 runs (113 atoms): 133 to 558 s each on 16 vCPUs (AMD EPYC, Intel Xeon).", "r²SCAN+rVV10 search for the saddle at a top, in VASP, 22 runs (113 atoms): 316 to 788 s each on 16 vCPUs (AMD EPYC, Intel Xeon).", "r²SCAN+rVV10 relaxations from both sides of the highest top, in VASP, 5 runs (113 atoms): 953 to 1,923 s each on 16 vCPUs (AMD EPYC).", "single points in r²SCAN+rVV10, in VASP, 10 runs (112 atoms): 253 to 585 s each on 16 vCPUs (AMD EPYC, Intel Xeon).", "r²SCAN+rVV10 vibrations of the gas in the held film, in VASP, 10 runs (113 atoms): 279 to 820 s each on 16 vCPUs (AMD EPYC, Intel Xeon)."]}